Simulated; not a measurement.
{"formula": "NaRhF5", "space_group": "C2/c", "property": "orbital make-up of the electronic states", "method": {"name": "r²SCAN, with Löwdin's projections of the states", "program": "our DFT code", "known_error": "In our tests on 61 crystals, our DFT code and VASP agreed within 0.05 eV on a centre and 1 point on a share nine times in ten, but another choice of orbitals often changes a share by 10 to 60% of itself, and typically moves a centre by 0.1 eV, or by 0.3 for an early metal's d and 0.7 for a metal's p."}, "notes": ["Our DFT code projects the states on free atoms' orbitals, made orthogonal by Löwdin's method, and our own script averages over energy, so counts and shares are approximate.", "A shell's centre is the mean energy of the middle 80% of its filled states, over all its element's atoms, and its marks are the means around their 10% and 90% points. Its count includes its share of the bonds, so a formally empty shell has one too.", "What a shell has below the lowest energy that is counted, as in the 2s bands of N, O and F, is left out, so its count can be short.", "Energies are from the valence-band top, and states are counted down to −12 eV. A shell may have gaps between its marks, so its centre is a mean and needn't be a level. Weight in a distant band can pull a mark far out, and the centre too.", "The shares of the highest filled and the lowest empty state are means over any states that are degenerate with them. Those within 0.3 eV can differ, since a flatter band nearby can outweigh that state.", "The rest of the states lies in shells that aren't named, such as most elements' outer s, or in no orbital, as between the atoms. Most metals' empty p shells aren't projected on, so their neighbours' counts and shares take in part of that weight.", "The remaining notes are on the crystal's structure and ground state.", "r²SCAN can choose the wrong magnetic order, or give one to a crystal that really has none."], "caution": "The crystal's structure or ground state is in some doubt; see the notes after the results.", "values": {"filled_shells": {"Rh 4d": {"electrons_per_atom": 6.6, "centre_eV": -3.33, "lower_mark_eV": -6.5, "upper_mark_eV": -0.3}, "F 2p": {"electrons_per_atom": 5.5, "centre_eV": -3.65, "lower_mark_eV": -6.0, "upper_mark_eV": -1.7}}, "shares_within_0.3_eV_of_the_valence_band_top_percent": {"Rh 4d": 58, "F 2p": 40, "the rest": 2}, "shares_within_0.3_eV_of_the_conduction_band_bottom_percent": {"Rh 4d": 63, "F 2p": 36, "the rest": 2}, "shares_of_the_highest_filled_state_percent": {"Rh 4d": 59, "F 2p": 40, "the rest": 2}, "shares_of_the_lowest_empty_state_percent": {"Rh 4d": 63, "F 2p": 35, "the rest": 2}}, "structure": {"cell": {"a": 9.037, "b": 6.56, "c": 7.502, "beta": 114.86}, "sites": [["Na", "4e", 0, 0.464, 0.25], ["Rh", "4a", 0, 0, 0], ["F", "4e", 0, 0.0956, 0.25], ["F", "8f", 0.0219, 0.2832, 0.9667], ["F", "8f", 0.2279, 0.0297, 0.6234]], "relaxed_in": "r²SCAN", "starting_structure": "a calculated one from the Alexandria database"}, "ground_state": {"method": "r²SCAN", "program": "our DFT code", "energy_above_hull_meV_per_atom": 1, "magnetic_order": "antiferromagnetic"}, "notes_on_the_results": {"notes": ["The remaining notes are on the crystal's structure and ground state.", "Without a U, the gap in r²SCAN of a compound with moments on an open d shell can be several times too narrow.", "The ground state leaves out spin–orbit coupling, which is strong on Rh, and can change or remove the moments, and with them the order and any gap."]}, "run_times": {"this_property": ["Our DFT code, r²SCAN single point with density of states (14 atoms, 180 k-points, 968-point k-mesh for the density of states, spin-polarised): 2.1 min on 16 vCPUs (Intel Xeon)."]}}